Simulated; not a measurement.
{"formula": "FeInVF6", "space_group": "C2", "property": "refractive index and optical absorption", "method": {"name": "r²SCAN+U by independent particles, moved to HSE06's gap, without excitons, local fields, phonons or spin–orbit coupling", "program": "dft", "known_error": "We have no test on magnets, and in our tests on 54 other crystals with direct gaps over 1.2 eV, it missed the refractive index measured below the gap by 3% on average."}, "notes": ["In a magnet one shift for all transitions is crude, and those within an ion's own shell, which colour many such crystals, are missing.", "Spin–orbit coupling, which is left out, may change the gap and this spectrum.", "The onsets share the error of HSE06's gap. In our tests on 44 magnetic insulators of 3d metals, HSE06 missed the measured gap, mostly an edge of absorption, by 0.7 eV on average, and was usually too wide.", "The remaining notes are on the crystal's structure and ground state.", "In our tests on five chlorides and bromides, the gap in r²SCAN with a U was up to 1.5 eV too narrow. We have tested no fluoride, whose gap may be several eV too narrow.", "r²SCAN+U can choose the wrong magnetic order, or give one to a crystal that really has none."], "caution": "Some of these results are doubtful; see the notes after them.", "structure": {"cell": {"a": 5.362, "b": 9.539, "c": 5.838, "beta": 90.71}, "sites": [["Fe", "2a", 0, 0, 0], ["In", "2b", 0, 0.3372, 0.5], ["V", "2a", 0, 0.6722, 0], ["F", "4c", 0.1288, 0.825, 0.8159], ["F", "4c", 0.1807, 0.5278, 0.8192], ["F", "4c", 0.2087, 0.1491, 0.8087]], "relaxed_in": "r²SCAN+U (U = 2.5 eV on Fe and 1 eV on V)", "starting_structure": "a calculated one from the Alexandria database"}, "values": {"refractive_index_at_long_wavelengths": 1.63, "electronic_permittivity": 2.67, "refractive_index_at_589_nm": 1.67, "refractive_index_at_589_nm_by_polarisation": {"at 38° from c": 1.65, "along b": 1.66, "at 38° from a": 1.7}, "birefringence_at_long_wavelengths": 0.038, "birefringence_at_589_nm": 0.052, "abbe_number": null, "onset_of_direct_absorption_at_1_per_μm_eV": 2.85, "onset_above_band_gap_eV": 0.33, "onset_of_direct_absorption_at_10_per_μm_eV": 5.32, "direct_absorption_at_589_nm_per_μm": 0, "efficiency_of_an_ideal_solar_cell_0.5_μm_thick_by_direct_absorption_percent": 3.6}, "ground_state": {"method": "r²SCAN+U", "program": "dft", "energy_above_hull_meV_per_atom": 59, "magnetic_order": "antiferromagnetic"}, "notes_on_the_results": {"notes": ["Every transition is moved up by 1.07 eV, which makes the least direct gap 2.55 eV, as in HSE06. The band gap in HSE06 is 2.52 eV, and without phonons nothing is absorbed between the two.", "The transition across r²SCAN+U's least direct gap is forbidden or nearly so: its Kane energy 2|p|²/m is under 0.01 eV. The first transition at that point whose mean Kane energy is 1 eV or more lies 2.99 eV higher.", "Direct absorption that is under 1 per μm, but can still matter in a thick piece, begins at the least direct gap of 2.55 eV.", "Some polarisation reaches 1 per μm at 2.83 eV, but from 3.04 to 3.35 eV none does, and only at 3.62 eV do they all. The first polarisation lies at 32° from c and the last at 33° from a, 89° apart. In between, the strongest absorption falls back to 0.00 per μm, at 3.21 eV.", "Up to 10 eV, the mean ε₂, smoothed, has peaks of 0.54 at 3.6 eV, 2.8 at 6.2 eV, 2.8 at 7.4 eV and 2.5 at 9.4 eV.", "The mean index rises by 0.0437 from 656 to 486 nm, for an Abbe number of 15.4, which doesn't count, since the crystal absorbs at or near those wavelengths.", "Sunlight (AM1.5G) offers 5.9 mA/cm² above the band gap of 2.52 eV, of which a film 500 nm thick on a mirror, with no reflection at its front, absorbs 1.8. With only the radiative loss of a perfect absorber with that gap, a film's efficiency would be 3.6%.", "A weaker band lies below the main absorption, and the onset at 1 per μm may be either's."]}, "run_times": {"this_property": ["HSE06 single point with band energies (18 atoms, 30 k-points, bands at 4 k-points, spin-polarised): 86 s on 16 vCPUs (AMD EPYC).", "r²SCAN+U single point with independent-particle optics, 2 runs (18 atoms, 144 k-points, spin-polarised): 54 s (1 k-point for the optics, 45 empty bands) and 21 min (81 empty bands) on 16 vCPUs (AMD EPYC).", "Together these used 6.1 vCPU-hours."]}}